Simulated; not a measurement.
{"formula": "FeAsS", "space_group": "P2_1/c", "property": "lattice thermal conductivity", "of": {"temperature_K": 600}, "method": {"name": "the phonons' Boltzmann equation with three-phonon, four-phonon and isotope scattering, and wave-like tunnelling between branches, on forces from r²SCAN", "program": "The DFT code, phono3py 4.13 and FourPhonon 1.3, with our own scripts for the force constants", "known_error": "In our test of r²SCAN near 300 K on 44 crystals that are bonded in three dimensions, it lay typically 13% above single crystals' measured values and 50% above polycrystals', and one in ten was off by a factor of 2."}, "notes": ["The crystal is taken as perfectly ordered, and any mixing of its elements on one kind of site, as in a solid solution, would usually lower the conductivity, and greatly if their masses differ widely.", "The conductivity is a mean over directions, for the perfect lattice as it is at 0 K, whether or not that survives to this temperature.", "The force constants were fitted to the forces in 118 randomly displaced supercells, with Born charges found by perturbation theory with r²SCAN.", "The strongest bonds set the cubic forces' share, which says little of a loosely held atom.", "The carriers' medians are weighted by the heat that each mode carries, and that of the free path needn't be the product of the other two. These medians follow whichever modes still carry the heat, so more scattering can raise them.", "Branches are counted from the lowest at each wavevector.", "The phonons' mesh has 729 wavevectors, and a listed mode's share of the heat is that of all its equivalent wavevectors together. The modes nearest Γ also stand for the longer waves that the mesh misses, so their shares, and those of the lowest frequencies, depend on the mesh.", "Tunnelling between branches is in the conductivity, and is left out of the shares of the heat and of the medians.", "The grains' walls are taken to scatter every phonon. The values by axis within one grain have the bulk crystal's tunnelling.", "Wavevectors q are in the reciprocal axes of the conventional cell."], "values": {"conductivity_W_per_m_K": 14, "conductivity_by_axis_W_per_m_K": {"a": 14, "b": 14, "c": 14}, "principal_conductivities_W_per_m_K": [13, 14, 15], "isotopically_pure_conductivity_W_per_m_K": 14, "conductivity_in_100_nm_grains_W_per_m_K": 8.9, "conductivity_by_axis_within_one_100_nm_grain_W_per_m_K": {"a": 8.9, "b": 9.2, "c": 9.1}, "frequency_below_which_heat_is_carried_in_100_nm_grains_cm-1": {"50%": 128, "90%": 246}, "percent_of_heat_by_the_lowest_three_branches_in_100_nm_grains": 69, "lattice_thermal_diffusivity_mm2_per_s": 4.9, "isochoric_heat_capacity_MJ_per_m3_K": 2.79, "heat_carriers": {"median_free_path_nm": 38, "median_speed_km_per_s": 4.0, "median_lifetime_ps": 9.2, "percent_of_heat_capacity_that_carries_half_the_heat": 1.6}, "frequency_below_which_heat_is_carried_cm-1": {"50%": 107, "90%": 199}, "percent_of_heat_by_frequency_cm-1": {"0 to 50": 17, "50 to 100": 28, "100 to 150": 34, "150 to 200": 11, "200 to 250": 4, "250 to 300": 4, "over 300": 2}, "percent_of_heat_by_branch": {"1": 31, "2": 21, "3": 26, "4": 4, "5": 3, "6": 1, "7 to 36": 13}, "modes_that_carry_the_most_heat": [{"branch": 3, "at": "q = (1/9, 0, −1/9)", "equivalent_wavevectors": 2, "frequency_cm-1": 55, "speed_km_per_s": 6.8, "lifetime_ps": 46, "percent_of_heat": 1.9}, {"branch": 3, "at": "q = (0, 0, 1/9)", "equivalent_wavevectors": 2, "frequency_cm-1": 51, "speed_km_per_s": 7.2, "lifetime_ps": 34, "percent_of_heat": 1.6}, {"branch": 3, "at": "q = (0, 1/9, 0)", "equivalent_wavevectors": 2, "frequency_cm-1": 50, "speed_km_per_s": 7.5, "lifetime_ps": 32, "percent_of_heat": 1.6}, {"branch": 1, "at": "q = (0, 0, 1/9)", "equivalent_wavevectors": 2, "frequency_cm-1": 28, "speed_km_per_s": 4.2, "lifetime_ps": 98, "percent_of_heat": 1.6}, {"branch": 1, "at": "q = (1/9, 0, 0)", "equivalent_wavevectors": 2, "frequency_cm-1": 28, "speed_km_per_s": 4.0, "lifetime_ps": 110, "percent_of_heat": 1.5}, {"branch": 3, "at": "q = (1/9, 0, 0)", "equivalent_wavevectors": 2, "frequency_cm-1": 51, "speed_km_per_s": 7.2, "lifetime_ps": 31, "percent_of_heat": 1.4}, {"branch": 1, "at": "q = (0, 1/9, 0)", "equivalent_wavevectors": 2, "frequency_cm-1": 26, "speed_km_per_s": 4.0, "lifetime_ps": 91, "percent_of_heat": 1.3}, {"branch": 1, "at": "q = (1/9, 1/9, 0)", "equivalent_wavevectors": 4, "frequency_cm-1": 41, "speed_km_per_s": 4.3, "lifetime_ps": 42, "percent_of_heat": 1.2}], "heat_capacity_weighted_anharmonic_linewidth_percent_of_frequency": 0.6, "cubic_forces_at_classical_thermal_displacements_percent_of_harmonic": 16, "four_phonon_percent_of_heat_carrying_phonons_scattering": 5, "tunnelling_percent_of_conductivity": 1}, "structure": {"cell": {"a": 5.697, "b": 5.643, "c": 5.714, "beta": 111.72}, "sites": [["Fe", "4e", 0.2126, 0.0087, 0.2038], ["As", "4e", 0.3527, 0.6304, 0.1288], ["S", "4e", 0.1523, 0.1304, 0.8225]], "relaxed_in": "r²SCAN", "starting_structure": "a measured one from the Crystallography Open Database"}, "ground_state": {"method": "r²SCAN", "program": "dft", "energy_above_hull_meV_per_atom": 5, "magnetic_order": "none"}, "notes_on_the_results": {"notes": ["The direction of the lowest principal value lies 31° from the normal to b and c.", "The conductivity would be 6% higher without four-phonon scattering, and 1% lower in the relaxation-time approximation.", "Our own correction for the longest sound waves, which phono3py's mesh samples poorly, gives 10% of the conductivity.", "By the fitted force constants, the lowest optical mode at Γ is 148 cm⁻¹, with 79% of its kinetic energy on As and 11% on S; and the lowest mode of the waves that double the cell, at q = (1/2, 0, 0), is 104 cm⁻¹, moving the atoms mostly along c, with 45% of its kinetic energy on As, 32% on Fe and 23% on S.", "A separate calculation of its harmonic spectrum, by frozen waves, found no imaginary mode at its own wavevectors.", "The remaining notes are on the crystal's structure and ground state.", "At its size, the gap in r²SCAN is typically 20 to 40% too narrow, by our tests, and can be under half the real one."]}, "run_times": {"this_property": ["Drawing of randomly displaced supercells: 1 s on 4 vCPUs (AMD EPYC).", "r²SCAN single point, 82 runs: from 9 s (60 atoms, 6 k-points) to 55 s (60 atoms, 12 k-points) on 16 vCPUs (AMD EPYC), summing to 27 min.", "r²SCAN single point, 40 runs: from 27 s (36 atoms, 9 k-points) to 52 s (48 atoms, 2×2×2 k-mesh) on 4 vCPUs (AMD EPYC), summing to 26 min.", "r²SCAN DFPT permittivity and Born charges with their ground state (12 atoms, 150 k-points, further k-points of its own for the field's response): 33 s on 16 vCPUs (AMD EPYC).", "phono3py and FourPhonon, phonon Boltzmann transport with three-phonon scattering and randomly sampled four-phonon processes, after a fit of force constants to given forces (12 atoms, 729 three-phonon q-points): 6.9 min on 16 vCPUs (Intel Xeon).", "Together these used 11 vCPU-hours."]}}